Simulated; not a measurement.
{"formula": "HfTaMn2", "space_group": "P4/mmm", "property": "magnetic ground state among collinear orders", "method": {"name": "r²SCAN", "program": "dft", "known_error": "On metals of V to Ni other than oxides and halides in our tests, it told rightly whether a magnet has a net moment or is an antiferromagnet in 82 of 96, made strong magnets' net moments 14% too large on average, and gave moments to 13 of 22 that have no magnetic order. Its competing phases and elements may have used any of our builds. Put on one zero, their energies agreed within 0.13 meV per atom in nine of ten, but about one magnetic run in fifty ended in another state."}, "notes": ["The moments are spins alone, and a site's is that within a sphere whose radius is about 0.4 of its atom's shortest bond.", "The values with spin–orbit coupling rest on a further run, with no atom moved and the spins started along c. All the others leave it out.", "Moments that are too large can reverse the polarisation's sign, as they do in iron.", "In our tests r²SCAN made most magnetic metals' net moments too large, a few by over half. A weak moment can be several times too large, and even a large one may not be real."], "caution": "Some of these results are doubtful; see the notes after them.", "structure": {"cell": {"a": 3.089, "c": 6.212}, "sites": [["Hf", "1a", 0, 0, 0], ["Ta", "1b", 0, 0, 0.5], ["Mn", "2h", 0.5, 0.5, 0.262]], "relaxed_in": "r²SCAN", "starting_structure": "a calculated one from the Alexandria database"}, "values": {"magnetic_order": "ferromagnetic", "kind_of_order_is_decided_in_this_method": true, "net_moment_μB_per_formula_unit": 0.58, "magnetisation_T": 0.11, "site_moments_μB": {"Hf": -0.13, "Ta": -0.19, "Mn": 0.55}, "spin_polarisation_at_fermi_level_percent": -53, "with_spin_orbit": {"sizes_of_spin_moments_μB": {"Ta": 0.19, "Mn": 0.55}, "net_spin_moment_μB_per_formula_unit": 0.59}, "without_it_on_the_same_k_points": {"sizes_of_spin_moments_μB": {"Ta": 0.19, "Mn": 0.55}, "net_spin_moment_μB_per_formula_unit": 0.58}, "list_of_orders": [{"order": "parallel spins", "energy_meV_per_magnetic_atom": 0}, {"order": "spins opposed in all of the Mn–Mn pairs at 3.26 Å", "energy_meV_per_magnetic_atom": 11.5}, {"order": "no moments", "energy_meV_per_magnetic_atom": 25}]}, "ground_state": {"method": "r²SCAN", "program": "dft", "energy_above_hull_meV_per_atom": 100}, "notes_on_the_results": {"notes": ["By their coarse meshes of k-points, the list's energies can be several meV off.", "The polarisation is averaged over about 0.1 eV, and is negative since it favours the minority spin.", "This is the lowest state found from 18 collinear starts. The list's distances and energies, per Mn, are from rougher runs with fewer k-points, on the structure relaxed from parallel spins. With the two compared states relaxed and with the full k-points, the best other state, which has no moments, lies 20 meV per Mn higher. An order that turns over less often, as with two layers up and two down, or unevenly, as with one spin in four, lies closer to parallel spins, at +12.5 meV per Mn with the full k-points, but isn't counted as the best other state."]}}